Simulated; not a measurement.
{"material": "amorphous SiO₂/largely crystalline HfO₂ with an oxide layer of 75% Sc and 25% Mo", "family": "dipole layers between amorphous silica and largely crystalline hafnia", "design": {"dopant": "Sc", "codopant": "Mo", "share": 25}, "added_cations_1e14_per_cm2": {"Mo": 1.81, "Sc": 5.44}, "method": "Learned potentials made this structure. NEP89 quenched the two films, and PET-MAD relaxed them, and then, with every mass set to 25 u, melted the middle of the stack at 5000 K, held it at 3200 K for 4.5 ps, cooled it to 1400 K in 9 ps and then to 100 K, and relaxed it. r²SCAN at 500 eV (PAW, Γ point, dipole correction) then relaxed it for up to 12 steps, towards 0.12 eV/Å. Atoms tagged 0 stayed where the potentials put them, and those tagged 2 moved as one body. The undoped stacks' and crystalline oxides' values were calculated beforehand in the DFT code, with the same PAW files. A threshold shift is the vacuum step of a blank, which is the same stack with a layer of HfO₂, less this stack's.", "check_against_measurements": "This method missed its check: for six elements, differences between mean shifts were 0.32 V off, where 0.25 was allowed and predicting no change gives 0.44. That supports a large change's direction, and not its size. The other quantities are unchecked. No measured shift was compared for Mo. Measured with Sc alone, in other stacks: −0.05 V for a whole film of its oxide, with fixed charge taken out (Adachi et al., ECS Transactions 11(4), 157, 2007).", "limits": "There is no silicon channel, gate metal or fixed charge, and the layer was put at the interface by hand. The potentials have no explicit long-range electrostatics. PET-MAD's energies favour large dipoles more than r²SCAN's do, so it probably exaggerates differences between layers. The slab's free faces can set its gap. The melt's height is fixed by an assumed volume for each oxide, which the added thickness mostly repeats.", "note": "This is one small glass. Its step scatters from glass to glass by 0.6 to 1.2 V, depending on the layer, so only the mean of many is a prediction. A state's shares are as the DFT code divides it among the atoms, and another division would give other shares.", "zero_of_the_shifts": "The blank only adds HfO₂ to HfO₂, which should shift nothing, yet its vacuum step lies 0.26 ± 0.05 V from that of the stack with no layer, for an unknown cause. So the zero of these shifts is unsure by about that much, and those from the blank were mostly more negative than the measured ones. This layer's mean shift is negative from the blank and positive from the stack with no layer, so the calculation doesn't show which way it moves a threshold.", "threshold_shift_of_all_cells_V": {"mean": -0.052, "standard_error": 0.078, "cells": 125, "mean_from_the_stack_with_no_layer": 0.204}, "r2SCAN": {"vacuum_step_hafnia_less_silica_eV": -1.398, "slab_gap_eV": 3.01, "highest_filled_state_shares": {"O": 0.94, "Si": 0.0, "Hf": 0.02, "Mo": 0.0, "Sc": 0.03}, "lowest_empty_state_shares": {"O": 0.37, "Si": 0.0, "Hf": 0.02, "Mo": 0.55, "Sc": 0.06}, "threshold_shift_V": 0.253, "largest_force_left_eV_per_angstrom": 0.264, "dopants": {"Mo": {"effective_coordination_number": 4.34, "oxygen_bond_angstrom": 1.839, "share_of_its_oxygens_on_Si": 0.22, "share_of_its_oxygens_on_Hf": 0.33}, "Sc": {"effective_coordination_number": 5.33, "oxygen_bond_angstrom": 2.124, "share_of_its_oxygens_on_Si": 0.12, "share_of_its_oxygens_on_Hf": 0.72}}, "Si_O_Si_bridges": 44, "oxygens_on_one_Si": 8, "O_O_bonds": 0}, "structure_from_the_learned_potentials": {"cell_angstrom": [10.5, 10.5, 29.0], "elements": "O O O O O O O O O Si O O Si Si O Si Si Si O O O O O O O Si O O O O O Si O O O O O O O O O O Si Si Si O Si O O O Si O O O Si Si O O Si Si Si O Si O Si Si O O Si O Si Si O Hf O O Hf Hf Hf O O Hf Hf O O O O Hf O O O O Hf Hf Hf Hf Hf O O O O Hf Hf O O O Hf O Hf O O O Hf Hf O O Hf O O Hf O Hf O O O Hf Hf O O O O O O Hf O O O O O O O O O O Mo Mo O O O O O O Sc O O O O Sc Sc O O O O O Sc Sc Sc", "tags": "01101110110101000101001000100111001000011100110111111101000100000100111121112212122111121122111111222112222212221121222222121221111122122212111111111111111111111111111", "positions_angstrom": [[2.528, 2.356, 7.704], [2.368, 8.067, 10.969], [9.858, 0.236, 10.566], [9.384, 2.866, 5.431], [2.728, 3.742, 12.147], [7.855, 4.428, 11.72], [0.261, 8.504, 12.636], [5.701, 1.542, 8.089], [4.212, 2.238, 10.408], [2.473, 8.589, 9.434], [9.777, 0.232, 5.701], [0.12, 4.607, 11.98], [1.121, 2.605, 8.478], [0.036, 1.604, 11.073], [4.651, 5.591, 5.161], [5.046, 5.304, 8.315], [5.757, 1.38, 6.476], [10.272, 9.616, 9.518], [10.267, 6.33, 7.517], [9.316, 2.633, 10.895], [6.161, 8.542, 7.819], [0.676, 4.146, 8.321], [2.596, 8.884, 13.556], [8.3, 8.687, 6.149], [2.06, 7.514, 8.302], [2.782, 2.344, 6.085], [0.497, 1.39, 12.592], [6.246, 7.569, 5.376], [6.214, 5.723, 7.284], [9.81, 8.248, 10.248], [1.374, 9.762, 9.273], [9.22, 5.226, 11.349], [2.756, 3.814, 5.397], [6.211, 10.37, 6.002], [6.834, 2.202, 10.382], [10.495, 1.789, 7.636], [9.468, 9.701, 8.155], [2.093, 6.323, 5.992], [4.251, 1.66, 5.863], [3.992, 9.073, 9.203], [1.177, 2.119, 10.022], [6.256, 8.441, 10.495], [6.706, 8.83, 6.322], [8.045, 3.649, 6.017], [1.799, 7.921, 12.465], [4.964, 3.062, 15.387], [3.29, 5.213, 5.98], [8.072, 9.051, 12.249], [0.134, 1.763, 15.265], [4.865, 6.623, 9.239], [3.806, 2.473, 11.978], [5.539, 4.026, 9.126], [5.722, 0.038, 12.06], [8.994, 6.644, 12.051], [1.117, 7.121, 7.031], [7.82, 2.807, 11.483], [1.428, 1.684, 5.436], [7.371, 4.934, 5.189], [9.78, 4.975, 8.283], [1.574, 4.733, 12.756], [6.162, 5.963, 5.678], [6.855, 2.518, 6.041], [9.676, 9.382, 6.584], [8.59, 4.231, 7.457], [10.389, 1.69, 6.005], [5.361, 8.179, 9.178], [3.717, 4.89, 7.51], [0.492, 8.458, 6.339], [6.444, 9.078, 11.987], [9.301, 5.355, 9.754], [5.527, 2.445, 9.463], [9.363, 8.176, 11.811], [3.514, 9.044, 23.839], [3.859, 1.695, 16.661], [3.439, 2.614, 19.838], [0.762, 2.706, 18.917], [1.765, 2.643, 23.409], [1.765, 7.892, 23.406], [8.948, 6.436, 19.701], [7.017, 6.603, 23.775], [8.561, 2.698, 18.179], [3.514, 5.228, 22.308], [5.265, 7.891, 23.407], [1.818, 8.427, 17.883], [2.392, 0.639, 17.829], [3.191, 6.282, 15.801], [8.503, 5.623, 17.881], [0.018, 10.478, 22.308], [3.38, 7.906, 19.807], [5.2, 2.955, 18.068], [0.013, 3.793, 23.832], [5.264, 9.358, 22.019], [1.818, 1.272, 19.718], [5.282, 1.507, 19.668], [5.095, 6.725, 19.723], [3.698, 9.348, 18.298], [1.294, 0.517, 14.248], [6.983, 5.661, 20.063], [0.016, 6.604, 23.775], [3.516, 1.353, 23.781], [1.766, 4.107, 22.017], [8.617, 1.224, 19.663], [4.441, 10.112, 13.553], [8.767, 9.362, 22.015], [1.767, 1.381, 21.827], [8.768, 6.633, 21.821], [8.765, 2.641, 23.401], [0.016, 9.045, 23.833], [10.301, 2.271, 17.272], [7.012, 3.792, 23.828], [5.262, 1.379, 21.821], [7.016, 1.352, 23.772], [1.595, 6.951, 19.5], [3.492, 4.186, 18.571], [5.265, 6.63, 21.823], [6.937, 2.699, 19.984], [5.263, 2.642, 23.402], [8.764, 4.11, 22.014], [8.77, 1.382, 21.819], [0.014, 5.227, 22.307], [1.768, 6.629, 21.823], [7.015, 10.476, 22.306], [0.005, 0.364, 20.246], [3.515, 3.794, 23.834], [7.614, 3.039, 15.305], [7.014, 5.227, 22.306], [3.515, 10.476, 22.312], [0.047, 5.493, 20.189], [5.859, 0.684, 14.745], [7.748, 2.224, 12.988], [10.154, 4.062, 16.362], [3.601, 0.063, 20.142], [1.768, 9.356, 22.015], [8.766, 7.894, 23.403], [5.404, 8.072, 18.284], [3.515, 6.602, 23.778], [0.015, 1.352, 23.778], [5.262, 4.108, 22.012], [3.565, 5.406, 20.226], [7.016, 9.043, 23.832], [5.049, 5.497, 18.076], [7.008, 0.143, 20.084], [2.65, 3.294, 16.926], [1.963, 5.54, 18.196], [8.712, 6.395, 16.125], [6.249, 2.388, 14.351], [5.538, 8.417, 13.195], [3.955, 8.772, 16.262], [9.001, 5.566, 14.582], [8.763, 8.163, 16.336], [1.186, 4.258, 14.252], [9.566, 0.386, 17.867], [10.331, 9.099, 17.314], [5.199, 2.872, 12.799], [1.943, 6.336, 12.818], [4.975, 0.462, 17.9], [3.128, 0.73, 15.072], [6.973, 3.979, 18.485], [2.137, 8.024, 15.74], [10.147, 7.882, 19.137], [6.911, 6.406, 15.932], [0.743, 9.58, 15.516], [3.245, 1.064, 12.597], [0.369, 6.764, 16.171], [4.986, 6.985, 16.491], [1.53, 5.083, 16.171], [9.691, 3.556, 14.5]]}, "structure_after_r2SCAN": {"cell_angstrom": [10.5, 10.5, 29.0], "elements": "O O O O O O O O O Si O O Si Si O Si Si Si O O O O O O O Si O O O O O Si O O O O O O O O O O Si Si Si O Si O O O Si O O O Si Si O O Si Si Si O Si O Si Si O O Si O Si Si O Hf O O Hf Hf Hf O O Hf Hf O O O O Hf O O O O Hf Hf Hf Hf Hf O O O O Hf Hf O O O Hf O Hf O O O Hf Hf O O Hf O O Hf O Hf O O O Hf Hf O O O O O O Hf O O O O O O O O O O Mo Mo O O O O O O Sc O O O O Sc Sc O O O O O Sc Sc Sc", "tags": "01101110110101000101001000100111001000011100110111111101000100000100111121112212122111121122111111222112222212221121222222121221111122122212111111111111111111111111111", "positions_angstrom": [[2.528, 2.356, 7.704], [2.399, 8.045, 10.88], [9.95, 0.195, 10.636], [9.384, 2.866, 5.431], [2.775, 3.605, 11.972], [7.855, 4.394, 11.658], [0.339, 8.45, 12.576], [5.701, 1.542, 8.089], [4.171, 2.042, 10.352], [2.498, 8.623, 9.377], [9.777, 0.232, 5.701], [0.112, 4.469, 11.918], [1.121, 2.605, 8.478], [-0.001, 1.658, 11.032], [4.651, 5.591, 5.161], [5.046, 5.304, 8.315], [5.757, 1.38, 6.476], [10.301, 9.62, 9.508], [10.267, 6.33, 7.517], [9.253, 2.6, 10.664], [6.161, 8.542, 7.819], [0.676, 4.146, 8.321], [2.705, 8.675, 13.45], [8.3, 8.687, 6.149], [2.06, 7.514, 8.302], [2.782, 2.344, 6.085], [0.349, 1.647, 12.602], [6.246, 7.569, 5.376], [6.214, 5.723, 7.284], [9.844, 8.238, 10.211], [1.393, 9.79, 9.215], [9.231, 5.187, 11.329], [2.756, 3.814, 5.397], [6.211, 10.37, 6.002], [6.766, 2.169, 10.344], [10.495, 1.789, 7.636], [9.468, 9.701, 8.155], [2.093, 6.323, 5.992], [4.251, 1.66, 5.863], [4.018, 9.098, 9.162], [1.184, 2.119, 10.016], [6.226, 8.418, 10.546], [6.706, 8.83, 6.322], [8.045, 3.649, 6.017], [1.846, 7.803, 12.354], [5.296, 3.242, 15.256], [3.29, 5.213, 5.98], [8.123, 8.991, 12.248], [0.291, 1.699, 15.145], [4.871, 6.628, 9.232], [3.776, 2.25, 11.93], [5.452, 4.012, 9.163], [5.724, -0.106, 12.26], [9.069, 6.608, 12.025], [1.117, 7.121, 7.031], [7.806, 2.788, 11.359], [1.428, 1.684, 5.436], [7.371, 4.934, 5.189], [9.78, 4.975, 8.283], [1.638, 4.595, 12.586], [6.162, 5.963, 5.678], [6.855, 2.518, 6.041], [9.676, 9.382, 6.584], [8.59, 4.231, 7.457], [10.389, 1.69, 6.005], [5.374, 8.183, 9.19], [3.717, 4.89, 7.51], [0.492, 8.458, 6.339], [6.478, 8.962, 12.076], [9.306, 5.368, 9.745], [5.461, 2.415, 9.444], [9.419, 8.141, 11.777], [3.666, 8.965, 23.604], [4.137, 1.589, 16.44], [3.588, 2.532, 19.635], [0.975, 2.616, 18.573], [1.917, 2.564, 23.174], [1.918, 7.813, 23.172], [9.126, 6.373, 19.467], [7.169, 6.524, 23.541], [8.644, 2.62, 18.026], [3.666, 5.149, 22.074], [5.417, 7.812, 23.173], [2.006, 8.332, 17.596], [2.667, 0.547, 17.612], [3.441, 6.194, 15.614], [8.702, 5.414, 17.768], [0.171, 10.399, 22.073], [3.554, 7.834, 19.54], [5.367, 2.836, 17.886], [0.165, 3.715, 23.598], [5.416, 9.279, 21.784], [1.992, 1.188, 19.458], [5.431, 1.412, 19.463], [5.248, 6.63, 19.463], [3.876, 9.261, 18.027], [1.378, 0.467, 14.055], [7.128, 5.596, 19.857], [0.168, 6.525, 23.54], [3.669, 1.275, 23.546], [1.918, 4.028, 21.782], [8.754, 1.119, 19.447], [4.478, 9.876, 13.761], [8.92, 9.283, 21.78], [1.92, 1.302, 21.592], [8.921, 6.554, 21.586], [8.917, 2.562, 23.167], [0.168, 8.966, 23.598], [10.323, 2.256, 17.053], [7.164, 3.713, 23.594], [5.414, 1.3, 21.586], [7.168, 1.273, 23.537], [1.78, 6.847, 19.258], [3.661, 4.081, 18.34], [5.417, 6.551, 21.589], [7.061, 2.61, 19.833], [5.416, 2.563, 23.168], [8.917, 4.032, 21.779], [8.923, 1.303, 21.584], [0.167, 5.148, 22.072], [1.92, 6.55, 21.589], [7.168, 10.397, 22.072], [0.168, 0.299, 20.003], [3.667, 3.716, 23.6], [7.882, 2.706, 15.161], [7.166, 5.148, 22.072], [3.667, 10.398, 22.078], [0.215, 5.426, 19.963], [5.745, 0.696, 14.932], [7.798, 2.146, 12.833], [10.213, 4.078, 16.14], [3.752, -0.039, 19.912], [1.92, 9.277, 21.78], [8.919, 7.815, 23.169], [5.538, 7.942, 17.96], [3.667, 6.523, 23.544], [0.168, 1.274, 23.544], [5.415, 4.03, 21.778], [3.714, 5.34, 19.985], [7.168, 8.964, 23.597], [5.233, 5.38, 17.853], [7.163, 0.034, 19.873], [2.94, 3.22, 16.643], [2.128, 5.436, 17.955], [8.981, 6.0, 15.918], [6.385, 2.283, 14.275], [5.686, 8.236, 13.333], [4.184, 8.778, 15.847], [9.166, 5.305, 14.284], [9.016, 7.78, 16.221], [1.346, 4.089, 14.08], [9.682, 0.312, 17.632], [10.446, 9.003, 17.072], [5.153, 2.58, 12.774], [1.967, 6.201, 12.605], [5.201, 0.336, 17.714], [3.14, 0.671, 14.966], [7.102, 3.931, 18.351], [2.271, 7.887, 15.525], [10.358, 7.793, 18.895], [7.175, 6.034, 15.777], [0.868, 9.5, 15.308], [3.104, 0.873, 12.546], [0.665, 6.588, 15.786], [5.242, 6.871, 16.162], [1.783, 4.937, 15.924], [9.867, 3.322, 14.154]]}, "run_times": ["melt and quench of 2 cells with the learned potential PET-MAD, 64 runs (167 atoms): 2,486 to 5,265 s each on 4 vCPUs (AMD EPYC, Intel Xeon).", "r²SCAN relaxation, 127 runs (167 atoms): 100 to 968 s each on 16 vCPUs (AMD EPYC, Intel Xeon).", "HSE06 single point, 4 runs (167 atoms): 435 to 449 s each on 16 vCPUs (AMD EPYC)."]}